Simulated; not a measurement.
{"formula": "Y3Ir2Zn", "space_group": "P4/mmm", "property": "orbital make-up of the electronic states", "method": {"name": "r²SCAN, with Löwdin's projections of the states", "program": "our DFT code", "known_error": "In our tests on 61 crystals, our DFT code and VASP agreed within 0.05 eV on a centre and 1 point on a share nine times in ten, but another choice of orbitals often changes a share by 10 to 60% of itself, and typically moves a centre by 0.1 eV, or by 0.3 for an early metal's d and 0.7 for a metal's p."}, "notes": ["Our DFT code projects the states on free atoms' orbitals, made orthogonal by Löwdin's method, and our own script averages over energy, so counts and shares are approximate.", "A shell's centre is the mean energy of the middle 80% of its filled states, over all its element's atoms, and its marks are the means around their 10% and 90% points. Its count includes its share of the bonds, so a formally empty shell has one too.", "In our tests against measurement (in arXiv:1505.05245 and arXiv:2007.11150), r²SCAN put the d states of Zn and Cd 1.6 to 3.2 eV too high.", "Energies are from the Fermi level, and states are counted down to −12 eV, or −17 for Y 4d and Zn 3d. A shell may have gaps between its marks, so its centre is a mean and needn't be a level. Weight in a distant band can pull a mark far out, and the centre too.", "Densities of states are of both spins, and are converged to about 5%, except beside narrow peaks and in dips. Those at the Fermi level are averaged over about 0.1 eV, so beside a steep edge they take in its tail.", "The rest of the states lies in shells that aren't named, such as most elements' outer s, or in no orbital, as between the atoms. Most metals' empty p shells aren't projected on, so their neighbours' counts and shares take in part of that weight.", "The d shell of Y is wide enough to take in part of the neighbours' states, so its weight in the filled states and at the Fermi level can be too high.", "These states are calculated without spin–orbit coupling, which would split Ir 5d."], "values": {"filled_shells": {"Y 4d": {"electrons_per_atom": 2.2, "centre_eV": -2.53, "lower_mark_eV": -4.5, "upper_mark_eV": -0.5}, "Ir 5d": {"electrons_per_atom": 8.1, "centre_eV": -2.57, "lower_mark_eV": -3.7, "upper_mark_eV": -1.5}, "Zn 3d": {"electrons_per_atom": 9.9, "centre_eV": -7.29, "lower_mark_eV": -7.4, "upper_mark_eV": -7.2}}, "states_at_the_fermi_level_per_eV_per_atom": 0.52, "mean_states_per_eV_per_atom_in_ranges_from_the_fermi_level": {"−1.5 to 0 eV": 0.48, "−0.3 to 0 eV": 0.44, "0 to 0.3 eV": 0.49, "0 to 1.5 eV": 0.57}, "shares_at_the_fermi_level_percent": {"Y 4d": 40, "Ir 5d": 36, "the rest": 23}, "states_at_the_fermi_level_per_eV_per_atom_of_its_element": {"Y 4d": 0.42, "Ir 5d": 0.57, "Zn 3d": 0.01}}, "structure": {"cell": {"a": 3.455, "c": 10.458}, "sites": [["Y", "1a", 0, 0, 0], ["Y", "2g", 0, 0, 0.321], ["Ir", "2h", 0.5, 0.5, 0.1645], ["Zn", "1d", 0.5, 0.5, 0.5]], "relaxed_in": "r²SCAN", "starting_structure": "a calculated one from the Open Quantum Materials Database"}, "ground_state": {"method": "r²SCAN", "program": "our DFT code", "energy_above_hull_meV_per_atom": 54, "magnetic_order": "none"}, "notes_on_the_results": {"notes": ["Within 1.5 eV of the Fermi level the density of states, per eV and atom and averaged over about 0.1 eV, is highest (0.78) at +1.20 eV. Within 1.5 eV of the Fermi level it is lowest (0.27) at −1.10 eV."]}, "run_times": {"this_property": ["Our DFT code, r²SCAN single point with density of states (6 atoms, 400 k-points, 2,527-point k-mesh for the density of states): 31 s on 4 vCPUs (AMD EPYC)."]}}